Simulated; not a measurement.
{"formula": "(S8)3(AsI3)", "space_group": "R3m", "property": "band gap under pressure", "method": {"name": "r²SCAN+rVV10, from cells of slightly less and more volume with the shape and atoms relaxed, at 0 K", "program": "dft", "known_error": "In our tests of r²SCAN on nine mostly stiff crystals without moments, the gap's dE/d ln V was on average 1.0 eV from the measured one and its dE/dP 7 meV per GPa, though a soft crystal's error per GPa can be many times that."}, "notes": ["Its molecules, chains or layers are only weakly bound to one another, so the modulus, and any slope per GPa, is rough.", "The slopes leave out spin–orbit coupling, which can change them.", "The remaining notes are on the crystal's structure and ground state.", "In a crystal of molecules, the gap in r²SCAN+rVV10 was typically 35 to 45% narrower than by G₀W₀ in our tests."], "caution": "Some of these results are doubtful; see the notes after them.", "values": {"gap_slope_with_pressure_meV_per_GPa": -3.3, "gap_slope_with_log_volume_eV": 0.04, "least_direct_gap_slope_with_log_volume_eV": 0.47, "hydrostatic_bulk_modulus_GPa": 11.0}, "structure": {"cell": {"a": 24.711, "c": 4.311}, "sites": [["As", "3a", 0, 0, 0.0132], ["S", "9b", 0.0919, 0.9081, 0.0921], ["S", "9b", 0.2018, 0.7982, 0.1401], ["S", "18c", 0.039, 0.2135, 0.3276], ["S", "18c", 0.0391, 0.4236, 0.7894], ["S", "18c", 0.1178, 0.3693, 0.3674], ["I", "9b", 0.2797, 0.7203, 0.3998]], "relaxed_in": "r²SCAN+rVV10", "starting_structure": "a measured one from the Crystallography Open Database"}, "ground_state": {"method": "r²SCAN+rVV10", "program": "dft", "energy_above_hull_meV_per_atom": 0, "band_gap_eV": 2.18, "band_gap_with_spin_orbit_eV": 2.2, "magnetic_order": "none"}, "notes_on_the_results": {"notes": ["With 2% less and more volume (steps of 0.02 in ln V), and the shape and atoms relaxed, the pressure changes by +0.24 and −0.20 GPa, which is a bulk modulus of 11.0 GPa. Each 1% of volume changes a by 0.21% and c by 0.57%.", "The r²SCAN+rVV10 gap changes by 0 meV when squeezed and by +2 meV when stretched, so dE/d ln V is 0.04 eV and dE/dP is −3.3 meV per GPa. The two sides differ, so that slope is rough.", "The least direct gap changes by −9 meV when squeezed and by +10 meV when stretched, so its dE/d ln V is 0.47 eV and its dE/dP is −43.2 meV per GPa.", "A slope of under 1 eV in the volume is within the method's error, so even its sign is unsure."]}, "run_times": {"this_property": ["r²SCAN+rVV10 relaxation in a fixed cell, 5 runs (28 atoms, 64 k-points): from 24 s (3 steps) to 94 s (6 steps) on 16 vCPUs, summing to 4.6 min.", "r²SCAN+rVV10 single point with band energies, 3 runs (28 atoms, 28 k-points, bands at 12 k-points): 15 to 22 s each on 16 vCPUs (Intel Xeon), summing to 58 s.", "Together these used 89 vCPU-minutes."]}}